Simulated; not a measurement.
{"step": "SiH2Cl2* → SiHCl2* + H*", "covered_by": "Nb*, 26 in the cell, or 16.9 a nm²", "face": "NbSi₂(10-12)", "about": "Part of a network of reactions for the thermal atomic layer deposition of NbSi2 on itself. The slab was cut from the crystal at rev-vdW-DF2's lattice (a = 4.810, c = 6.607 Å), and is 7.6 Å thick, with its lowest 52% of atoms held and Si outermost. In rev-vdW-DF2 it had the lowest surface energy, by only 1 to 3%, of 24 endings of 6 low-index faces that aren't polar, each in its smallest cell, at chemical potentials midway between those of the film's equilibria with its two neighbouring solids. In rev-vdW-DF2's tests of this slab with Cl, CO and an adatom, a finer k-mesh than the energies' moved an energy of adsorption by up to 0.006 eV (0.5%), a wider cell (where the site was the same) by 0.01 eV (1.0%), and more held layers by 0.03 eV (2.5%), where the percentages are of those energies' mean size.", "method": "Plane-wave PAW DFT in our DFT code. rev-vdW-DF2 made the structures and vibrations, from starts that learned potentials proposed, and r²SCAN+rVV10, optB88-vdW and RPBE are single points on those structures. optB88-vdW is close kin to rev-vdW-DF2, so their agreement shows little. RPBE has no dispersion, so it binds large fragments too weakly, to the slab and to each other. A star marks what is adsorbed. Energies are electronic, with no zero-point energy unless they say so. PET-MAD ran with D3 dispersion. The slab is Nb27Si60, with its lowest 45 atoms held, in a cell of 1.53 nm² by 30 Å, with a dipole correction. Its k-mesh is 2×2 shifted for structures and 3×3 shifted for energies, which are extrapolated from a Gaussian smearing of 0.2 eV. Each energy had a search for lower electronic states. rev-vdW-DF2's also tested for a magnet, and the other methods have spin only where it found one. In a bond or a structure the slab's atoms are marked (s) and the layer's (l), and z is from the slab's highest atom under the layer alone. Atoms count as bonded within 1.22 times the sum of their covalent radii plus 0.1 Å, and hollows of different stacking aren't told apart. Wavenumbers are with the slab held still, so by the reduced mass the stretch of a bond to one of its atoms is too low, by up to about half where that atom is much the lighter. The layer is held still too, so the stretch of a heavy atom's bond to one of its light atoms can be several times too low. The layer serves as the surface. Its atoms stay near their places in the lowest arrangement found in which all touch the slab, and none of the slab's moves by over about 1.8 Å. Each energy is taken against that layer alone. Whatever the equation names is added to the whole layer. Whether such a layer would form, or last at a process's temperature, isn't tested here. Each reactant and product is at its lowest found, in a cell of its own with the whole layer. But SiH2Cl2* was sought by landing the free molecule, so a lower form may lie behind a barrier. A path may pass through such a form, and the values still count from the given one.", "the_layer_alone_in_rev-vdW-DF2": {"copies_by_their_bonds": {"Nb to 1 Si": 9, "Nb to 1 Nb and 2 Si": 4, "Nb to 2 Nb and 5 Si": 3, "Nb to 1 Nb and 3 Si": 3, "Nb to 3 Nb and 4 Si": 3, "Nb to 2 Nb and 3 Si": 2, "Nb to 1 Nb and 1 Si": 1, "Nb to 2 Nb and 4 Si": 1}, "contacts_of_bonding_length_between_copies": {"Nb–Nb": 82}, "it_rebuilds_the_face": "It moves atoms of the slab by up to about 1.8 Å."}, "search": "The learned potential PET-MAD began 18 scans and 40 guesses with the bonds half made, and refined the lowest. Another search began from a low pose of SiH2Cl2* that DFT had relaxed, and DFT also tried pulling that apart. DFT tried only the lowest few paths, and a lower one may exist. Moves between sites are taken to be faster than the step.", "known_errors": ["Against 15 barriers of small molecules on Ru, Rh, Ir and NiAl, derived from measurements (three are those of functionals that match molecular beams, one of them RPBE), the mean absolute error was 0.41 eV (46% of the mean size) in rev-vdW-DF2, 0.50 (55%) in r²SCAN+rVV10, 0.35 (39%) in optB88-vdW and 0.16 (18%) in RPBE. On average rev-vdW-DF2 put the 7 from the gas 0.56 eV (77%) too low, the 5 splittings on the surface 0.29 eV (31%) too low and the 3 recombinations 0.28 eV (22%) too high. In rev-vdW-DF2, 29 differences between them of over 0.2 eV (0.87 on average) were 58% off, and 86% had the right sign. So rev-vdW-DF2 missed our pass mark (0.2 eV and 25%, with differences under 50% off and 85% right in sign). RPBE met it. Trends between faces are barely tested. No measured case had a halogen, a precursor or a large ligand, or was on Mo or a silicide.", "That check is of clean faces. Among spectators only two values were checked, water's binding among O on Ru and CO's barrier to burning among O on Rh (with 0.44 of a layer, against the measured 0.5), and the mean absolute error was 0.18 eV (20% of the mean size) in rev-vdW-DF2, 0.33 (37%) in r²SCAN+rVV10, 0.18 (21%) in optB88-vdW and 0.27 (30%) in RPBE. These are too few for a pass.", "A lower arrangement may exist. A fragment that is no step's reactant has seldom had such a start.", "Of 161 random states and tops on covered faces, a search twice as long from another seed found one lower by over 0.1 eV for 29 (18%), by 1.12 eV at most, and only a higher one for 25. It found one for 1 of the 2 that had none.", "In 14 random cases with no spin in the narrower cells, VASP's r²SCAN+rVV10 gave the saddles' heights over their two ends within 0.008 eV of this program's on average (1.0% of their mean size), and 0.04 eV at worst."], "outcome": "The top is a saddle that was converged on DFT's forces, with a negative curvature along its mode. DFT relaxations from its two sides gave the structures before and after it. Those could stop at 0.05 eV/Å, so either may be a shelf and no true minimum. The saddle's mode hardly changes the reacting Si–H distance, so it's mainly another motion, such as a turn, a slide or an approach to the slab.", "top_above_the_reactants_eV": {"covered": {"r²SCAN+rVV10": 1.77, "optB88-vdW": 1.79, "RPBE": 1.84}}, "top_above_the_free_molecule_eV": {"covered": {"r²SCAN+rVV10": -1.77, "optB88-vdW": -1.3, "RPBE": -0.53, "signs": "agree"}, "clean": {"rev-vdW-DF2": -0.92, "r²SCAN+rVV10": -0.9, "optB88-vdW": -0.75, "RPBE": 0.01}}, "rise_of_the_top_from_the_clean_face_eV": {"r²SCAN+rVV10": -0.86, "optB88-vdW": -0.55, "RPBE": -0.54, "signs": "agree"}, "rates": {"about": "By transition-state theory, at kT/h over the highest in free energy of the top and the two sides, with no tunnelling, diffusion or count of equivalent paths. Where two fragments meet, a constant is per site, and is to be multiplied by both coverages. The adsorbate's atoms vibrate harmonically on a rigid slab, with imaginary modes and those under 50 cm⁻¹ raised to that, which understates the entropy of what is loosely bound. They leave out the layer's own vibrations and the entropy of its arrangements. The products apart have no energy here, so no rise to them is counted.", "°C": [200, 300, 400], "forward": {"rev-vdW-DF2_zero_point_change_to_the_top_eV": 0.0, "rev-vdW-DF2_prefactor_over_the_top_at_300_°C_per_s": "2.9e+13", "log10_rate_constant_per_s": {"rev-vdW-DF2": [-5.9, -2.5, -0.1], "r²SCAN+rVV10": [-5.5, -2.2, 0.2], "optB88-vdW": [-5.7, -2.3, 0.1], "RPBE": [-6.2, -2.7, -0.3], "range": [0.7, 0.5, 0.5], "range_without_RPBE": [0.4, 0.3, 0.3]}}, "from_the_gas": {"about": "Of an ideal gas that is trapped at every collision, and then either leaves or takes this step, on 15 sites a nm².", "collisions_per_site_and_s_at_10_Pa": [8000.0, 7300.0, 6700.0], "log10_chance_per_collision": {"rev-vdW-DF2": [0.0, 0.0, 0.0], "r²SCAN+rVV10": [0.0, 0.0, 0.0], "optB88-vdW": [0.0, 0.0, 0.0], "RPBE": [0.0, -0.1, -0.2], "range": [0.0, 0.1, 0.2], "range_without_RPBE": [0.0, 0.0, 0.0]}}}, "in_rev-vdW-DF2": {"apart": {"SiH2Cl2*": "Cl to 1 Nb (×2); Si to 4 Nb; H to 1 Nb (×2)", "H*": "H to 3 Nb"}, "along_the_path": {"before": {"eV_against_the_top_on_the_structures_mesh": -0.05, "parting_Si2–H4_Å": 1.48, "bonded": "Cl to 1 Nb (×2)"}, "top": {"eV_against_the_top_on_the_structures_mesh": 0.0, "parting_Si2–H4_Å": 1.49, "bonded": "Cl to 1 Nb (×2)"}, "after": {"eV_against_the_top_on_the_structures_mesh": -4.23, "parting_Si2–H4_Å": 2.86, "bonded": "Cl to 2 Nb (×2); Si to 4 Nb; H to 2 Nb"}}, "at_the_top": {"bonds_to_the_slab_Å": {"Cl1–Nb(l)": [2.65], "Cl5–Nb(l)": [2.7]}, "own_bonds_Å": {"Cl1–Si2": 2.1, "Si2–H3": 1.49, "Si2–H4": 1.49, "Si2–Cl5": 2.11}, "bader_charge_e": -0.21, "bader_charges_e": {"Cl1": -0.78, "Si2": 2.62, "H3": -0.62, "H4": -0.66, "Cl5": -0.78}, "work_function_eV": {"the_layer_alone": 4.13, "with_it": 3.66}, "wavenumbers_cm-1": "66i 45 54 57 126 146 172 421 429 474 555 739 795 2053 2149", "structure_Å": "Cl1 0.00 0.00 4.57; Si2 -1.40 -1.51 4.98; H3 -1.18 -1.86 6.42; H4 -1.30 -2.63 4.00; Cl5 -3.32 -0.63 5.00; Nb(l) -0.82 0.50 2.10; Nb(l) -3.59 -0.33 2.33"}}, "notes": ["SiHCl2* has no energy on this layer, as no state was found in which both stay whole.", "Past the top further bonds part, to give SiH* + 2 Cl* + H*, so the path doesn't end at the equation's products.", "The two faces' tops are bound in unlike ways, so their difference includes a change of path."], "doubts": ["Some of these results are doubtful; see the notes after them."], "notes_on_the_results": {"doubts": ["SiH2Cl2* moves distant atoms of the slab or the layer by up to 0.64 Å, so its energy may include a change of the face itself.", "In rev-vdW-DF2 2 of 5 starts of SiH2Cl2* didn't stay as they were. The lowest of those became SiH2Cl* + Cl*, 1.50 eV below the given state, which may be short-lived.", "On PET-MAD 96 of 112 starts of SiH2Cl2* broke up, so it may split as it lands. Its state is only the lowest that stayed whole.", "H* moves an atom of the slab or the layer by 1.6 Å, so it doesn't simply lie on the face as that was cut.", "In rev-vdW-DF2 2 of 5 starts of H* didn't stay as they were. The lowest of those moved an atom of the surface by 1.6 Å, 0.04 eV above the given state.", "The top moves distant atoms of the slab or the layer by up to 1.44 Å, so its energy may include a change of the face itself.", "The layer itself may not last. In rev-vdW-DF2 a structure of it in which one of the slab's atoms left its site lay 1.15 eV lower, and was set aside."]}, "run_times": ["a search for a fragment's layers with the learned potential PET-MAD (117 atoms): 2,998 s on 16 vCPUs (AMD EPYC).", "anneals by molecular dynamics, and relaxations with a learned potential, and not DFT (113 atoms): 100 s on one shared H100.", "relaxations with a learned potential, and not DFT (113 atoms): 2 s on one shared H100.", "rev-vdW-DF2 relaxation of a slab in our DFT code, 5 runs (113 atoms): 165 to 386 s each on 16 vCPUs (AMD EPYC, Intel Xeon).", "rev-vdW-DF2 single point on a slab in our DFT code, with a search for lower electronic states, 6 runs (113 to 118 atoms): 35 to 1,480 s each on 16 vCPUs (AMD EPYC, Intel Xeon).", "a search for a fragment's poses with the learned potential PET-MAD (118 atoms): 1,465 s on 16 vCPUs (AMD EPYC).", "a search for a step's saddles with the learned potential PET-MAD, 3 runs (118 atoms): 2,167 to 3,873 s each on 16 vCPUs (AMD EPYC, Intel Xeon).", "rev-vdW-DF2 search for a saddle and its ends in our DFT code, with the learned potential PET-MAD choosing the steps, 2 runs (118 atoms): 2,607 to 7,996 s each on 16 vCPUs (AMD EPYC, Intel Xeon).", "r²SCAN+rVV10 single point on a slab in our DFT code, with a search for lower electronic states, 3 runs (113 to 118 atoms): 229 to 588 s each on 16 vCPUs (AMD EPYC, Intel Xeon).", "optB88-vdW single point on a slab in our DFT code, with a search for lower electronic states, 3 runs (113 to 118 atoms): 87 to 251 s each on 16 vCPUs (AMD EPYC, Intel Xeon).", "RPBE single point on a slab in our DFT code, with a search for lower electronic states, 3 runs (113 to 118 atoms): 56 to 149 s each on 16 vCPUs (AMD EPYC, Intel Xeon).", "rev-vdW-DF2 force constants of an adsorbate by finite differences in our DFT code (118 atoms): 647 s on 16 vCPUs (AMD EPYC)."]}